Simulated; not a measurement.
{"formula": "Ta2NbMo3", "space_group": "P4/mmm", "property": "optical response and colour of a metal", "method": {"name": "r²SCAN", "program": "dft", "known_error": "In our tests on 21 metals, its reflectance near 633 nm missed the measured one by 4 percentage points in the median, but by 19 to 28 in copper, TiN and AuAl₂, and in an earlier test by 38 in VN."}, "notes": ["The spectrum is that of independent particles, without local fields or spin–orbit coupling. The free electrons' damping isn't calculated, but taken as 0.1 eV. The transitions between bands are smeared by 0.1 eV, and their lifetimes, which would smooth peaks and dips, are left out.", "A reflectance is a flat surface's at normal incidence, and the colour is that of its mirror reflection in daylight. They and ε are means over polarisations. The film is free-standing and has that mean ε, and the sunlight is AM1.5G. The sphere is far smaller than the wavelength, and a value for a range is a mean over photon energy. The dip is the lowest clear local minimum from 390 to 750 nm, and its place is only rough.", "The lowest plasmon is taken as the first energy at which ε₁ rises through zero with an ε₂ under 2, or under 5 if that zero is sharp. The strongest peak of energy loss can lie far higher. Over 8 eV ε₁ often grazes zero, so the plasmon can be many eV wide, and another zero could have counted. Its energy hasn't been tested against measurement."], "values": {"unscreened_plasma_energy_of_free_electrons_eV": 7.77, "least_unscreened_plasma_energy_over_polarisations_eV": 7.27, "polarisation_of_plasmon_and_onset": "none, as they are those of the mean ε", "lowest_plasmon_eV": 11.2, "interband_onset_eV": null, "reflectance_percent": {"450 nm": 52, "550 nm": 51, "633 nm": 55, "650 nm": 57}, "permittivity_at_633_nm": {"ε1": -3.3, "ε2": 17}, "dip_in_reflectance": {"wavelength_nm": 500, "reflectance_percent": 50}, "interband_ε2": {"0.5 eV": 50, "0.75 eV": 33, "1 eV": 28, "1.25 eV": 29, "1.5 eV": 21, "2 eV": 17, "3 eV": 21, "5 eV": 19}, "plasmonic_quality_−ε1/ε2_at_633_nm": 0.19, "colour_CIELAB": {"L*": 77, "a*": 3, "b*": 0, "C*": 3}, "sunlight_absorbed_by_an_opaque_piece_percent": 33, "daylight_through_a_10_nm_film_percent": 25, "width_of_hyperbolic_range_eV": 0.0, "absorption_of_a_small_sphere_in_water_um2_per_um3": {"400 to 700 nm": 13, "700 to 1350 nm": 4.0}, "mean_interband_ε2_from_800_to_2500_nm": 31}, "structure": {"cell": {"a": 3.216, "c": 9.654}, "sites": [["Ta", "2g", 0, 0, 0.3336], ["Nb", "1a", 0, 0, 0], ["Mo", "1d", 0.5, 0.5, 0.5], ["Mo", "2h", 0.5, 0.5, 0.1664]], "relaxed_in": "r²SCAN", "starting_structure": "a calculated one from the Alexandria database"}, "ground_state": {"method": "r²SCAN", "program": "dft", "energy_above_hull_meV_per_atom": 2, "magnetic_order": "none"}, "notes_on_the_results": {"notes": ["The free electrons' plasma energy is 7.77 eV (8.0 across c and 7.3 along c). The mean ε₁ first rises through zero at 2.16 eV, but with an ε₂ of 18 that is too damped to count as a plasmon. The lowest zero that is sharp, or has little loss, is the plasmon at 11.20 eV.", "Up to 8 eV, the mean ε₂ of the transitions between bands has a local peak of 24 at 4.2 eV. It is already over 1 at 0.3 eV, the lowest energy that is looked at, so no onset is given. A clear window, in which it stays under 1 just above the plasmon, is looked for only where the plasmon lies under 5 eV.", "The absorption of a small sphere of it in water has no strong, clear peak between 0.5 and 5 eV, but rises to 28 μm² per μm³ by 5 eV. The sphere's plasmon needs ε₁ near −3.5 and a small ε₂."]}, "run_times": {"this_property": ["r²SCAN single point with independent-particle optics (6 atoms, 588 k-points, 147-point k-mesh for the optics, 103 bands, k·p interpolation between the k-points): 59 s on 4 vCPUs (AMD EPYC)."]}}